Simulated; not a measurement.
{"film": "amorphous In–Ga–Zn oxide (In:Ga:Zn = 3:1:1)", "defect": "one added H", "method": "Plane-wave PAW DFT in VASP 6.6.1, with the potentials In_d, Ga_d_GW, Zn, O and H, at 450 eV, in a periodic amorphous cell of about 72 metal atoms, made self-consistent at the one k-point (¼, ¼, ¼). Each run begins with a rough one in PBEsol, which in a charged cell gives a BRMIX warning, as it starts from neutral atoms. Every run is a single point at a structure that r²SCAN relaxed in our DFT code, in a cell that a learned potential had quenched. A defect's structure is a minimum from a search about one site. It needn't be the lowest there, nor its charge the stable one. The cell has one defect for about 100 O, and a uniform background cancels any charge. Its O are matched to the perfect film's by the least movement, which also names any vacant site, and a distance from the defect is from the nearest of that site and its H. r²SCAN and LAK are meta-GGAs, and HSE06 is a screened hybrid. A shift is a core electron's binding energy, as XPS sees it, less its element's mean in the perfect cell. An initial-state shift has no hole, and is that of the depth of r²SCAN's 1s level, for the metals too. A shift with the hole comes from the cost in total energy of taking an electron from one atom's O 1s, In 3d, Ga 2p or Zn 2p shell and out of the cell, while the valence electrons relax, without spin, and the atoms and the other core electrons are held. That cost less the 1s level's depth is set against its mean over eight O, or two atoms of that metal, drawn at random from the perfect cell, and the difference is added to the initial-state shift. A defect's cell is aligned with the perfect one on the levels of the half of the atoms that lie furthest from the defect. The atoms described are any hydroxyl's O, the nearest metal to any H on metal and, where electrons are trapped, the nearby metal or pair of metals whose spheres gain most s electrons in r²SCAN. Beside an H, those must also match the metals that hold the electrons in our DFT code. If that leaves no O or no metal, the most changed one is added, which is that within 4 Å whose 1s level the defect moves most, up or down. In, Ga and Zn count as bonded to O within 2.65, 2.35 and 2.5 Å, and to H within 2.45, 2.2 and 2.25, and H to O within 1.3.", "film's_making": "The film is modelled by 8 cubic, periodic and stoichiometric cells of 168 atoms, with no surface and no hydrogen of their own. A learned potential cooled each from a melt, at 10 K/ps from 1,900 to 700 K, at no pressure. r²SCAN relaxed the cells to zero pressure, though a cube keeps a shear stress of about 1 GPa, and aged them: it put a vacancy (neutral, and +2) or a proton at each O, or a hydride beside each metal atom, relaxed, undid that and relaxed again, and kept any form that was over 0.04 eV lower with no O–O or metal–metal bond. A wider search can still find lower ones. A sputtered or ALD film isn't made so, and its structure may differ.", "known_errors": "An initial-state shift can have the wrong sign beside a defect: in our first 450 or so defects, r²SCAN's hole added 0.4 to 1.0 eV at a hydroxyl, and took 0.3 to 1.0 eV from a metal with trapped electrons, 0.2 ± 0.1 from a hydride's metal and 0.1 ± 0.2 from an O beside a vacancy. Beside a charged defect that was alone, with no free carriers, the shifts would be roughly 0.2 eV higher for each positive charge and lower for each negative one, which can be 100% of them, and that isn't added. The few drawn atoms leave the zero of the shifts with a hole unsure by about 0.04 eV, or 8% of a shift of 0.5 eV. In five defects' cells, a cutoff of 600 eV or four k-points moved r²SCAN's shifts by at most 0.01 eV, or 2% of their mean size. Between gases, such shifts were within about 5% of those of PySCF with all electrons, though each metal had only two or three gases. No larger cell was tried, and no second code has repeated a film.", "lab_check": "Against hydroxyls' measured O 1s shifts in eight crystalline hydroxides and oxyhydroxides, r²SCAN's were 14% (0.16 eV) off on average, mostly too small, which passes our bar of 25%. LAK's and HSE06's were 12% off. In amorphous InGaZnO₄, ZnGa₂O₄ and ZnAl₂O₄, seven separations of O 1s from a metal's line, less the same in that metal's own oxide, were 92% (0.23 eV) off in r²SCAN, which misses that bar, though the sources themselves scatter by 0.1 to 0.3 eV. The shifts of metal–metal bonds in GaSe and InSe had the right sign and were 33% too small, but are too few for a test. No shift at a vacancy or a hydride was checked.", "series": "XPS shifts: added H atoms in amorphous In–Ga–Zn oxide (In:Ga:Zn = 3:1:1)", "cell": {"name": "cell 3, site 136", "atoms_with_no_defect": "In42 Ga14 Zn14 O98", "side_Å": 13.0, "film's_density_g/cm³": 6.27}, "charge": "−1", "hydrogen_is": "H on metal", "atoms_within_4_Å_of_the_defect_or_described_below,_by_their_numbers_in_this_cell,_xyz_in_Å": "H 168: 0.00 0.00 0.00; In 37: -1.48 -0.47 0.92; In 10: 1.01 1.59 1.07; O 141: 2.25 -0.10 0.98; O 136: -0.79 1.35 2.23; O 73: -2.59 1.04 -0.27; O 160: 0.50 2.71 -0.54; O 167: -2.30 -1.65 -0.68; Ga 55: 2.51 -1.50 -0.16; In 25: -1.33 2.31 -1.42; O 116: 1.82 -1.93 -1.75; O 90: -1.04 -2.19 2.08; O 140: -1.59 0.83 -3.04; O 70: 2.85 1.10 -1.82; Zn 58: -3.31 -0.31 -1.57; O 124: 1.89 1.40 3.04; Ga 42: -1.70 -3.17 -1.42; In 3: 0.27 -3.62 1.46; O 115: 2.25 -3.08 0.92; O 135: -3.23 -0.67 2.14; Ga 50: 0.04 0.97 3.85", "about_this_form": ["This form came from a search for H on metal, which usually isn't the lowest at this charge: in r²SCAN a hydroxyl beside a metal–metal bond is often lower.", "The film doesn't go back once this defect is undone, so its changes include a lasting rearrangement."], "atoms": [{"line": "O 1s of atom 124", "is": "the most changed O within 4 Å", "neighbours_(and_how_many_O_each_metal_has)": "Ga at 1.88 Å (5 O), Ga at 2.06 Å (5 O), Zn at 2.16 Å (5 O), In at 2.16 Å (5 O)", "from_the_defect_Å": 3.84, "in_the_perfect_film": "Ga at 1.83 Å (4 O), Ga at 2.06 Å (5 O), In at 2.07 Å (5 O)", "moved_from_there_Å": 0.33, "initial-state_shift_in_r²SCAN_eV": -0.16, "of_which_the_change_from_the_perfect_film_eV": -0.38, "shift_with_the_hole_eV": {"r²SCAN": -0.02, "LAK": -0.04, "HSE06": -0.04}}, {"line": "In 3d of atom 37", "is": "the nearest metal to an H on metal", "neighbours": "O at 2.12, 2.14, 2.15, 2.22 and 2.34 Å; H at 1.80 Å; nearest metal Zn at 3.10 Å", "from_the_defect_Å": 1.8, "in_the_perfect_film": "O at 2.11, 2.12, 2.20, 2.22, 2.23 and 2.25 Å; nearest metal Zn at 3.13 Å", "moved_from_there_Å": 0.14, "initial-state_shift_in_r²SCAN_eV": -0.4, "of_which_the_change_from_the_perfect_film_eV": -0.13, "shift_with_the_hole_eV": {"r²SCAN": -0.45, "LAK": -0.5, "HSE06": -0.49}}], "other_atoms_within_4_Å": {"columns": "the atom (and its neighbours), its distance from the defect in Å, its initial-state shift in r²SCAN, and the change in that from the perfect film, in eV", "rows": ["In 10 (5 O and 1 H, was 5 O) 2.17 0.09 -0.16", "O 141 (InGa2, was In2Ga) 2.46 -0.36 -0.28", "O 136 (In3Ga) 2.72 0.14 -0.17", "O 73 (In3Zn) 2.80 -0.13 -0.14", "O 160 (In4) 2.81 -0.16 -0.14", "O 167 (InGaZn) 2.91 -0.41 -0.09", "Ga 55 (4 O) 2.93 -0.32 -0.12", "In 25 (5 O, was 6 O) 3.02 0.19 -0.03", "O 116 (Ga2) 3.18 -0.65 -0.03", "O 90 (In3) 3.19 -0.41 0.03", "O 140 (In2Ga, was In2GaZn) 3.53 0.42 -0.13", "O 70 (In2Ga) 3.55 0.01 -0.15", "Zn 58 (4 O, was 5 O) 3.68 0.01 -0.06", "Ga 42 (4 O) 3.87 0.04 0.08", "In 3 (4 O) 3.91 0.00 0.13", "O 115 (In2GaZn) 3.93 0.72 0.08", "O 135 (In4) 3.93 0.07 0.10", "Ga 50 (5 O) 3.97 -0.03 -0.09"]}, "initial-state_shifts_in_r²SCAN_of_the_cell's_98_O": {"mean_change_from_the_perfect_film_of_the_12_within_4_Å_eV": -0.11, "greatest_eV": {"here": 0.89, "at_the_same_sites_in_the_perfect_film": 0.93}, "number_over_+0.8_eV": {"here": 2, "at_the_same_sites_in_the_perfect_film": 3}}, "rough_addition_to_the_shifts_beside_the_defect_if_it_were_alone,_with_no_background_or_free_carriers,_as_a_point_charge_in_the_film's_calculated_static_permittivity_eV": -0.18, "mean_seconds_for_one_hole_on_16_vCPUs,_with_the_last_two_starting_from_r²SCAN's_orbitals": {"the start in PBEsol": 279, "r²SCAN": 470, "LAK": 566, "HSE06": 2612}, "run_times": ["r²SCAN ground state, with core levels and field gradients, in VASP, 2 runs (168 to 169 atoms): 531 to 773 s each on 16 vCPUs (AMD EPYC, Intel Xeon).", "single points with a core hole in r²SCAN, then LAK, then HSE06, in VASP, 2 runs (169 atoms): 3,311 to 4,548 s each on 16 vCPUs (AMD EPYC).", "LAK ground state, with core levels and field gradients, in VASP (169 atoms): 1,062 s on 16 vCPUs (AMD EPYC).", "HSE06 ground state, with core levels and field gradients, in VASP (169 atoms): 4,264 s on 16 vCPUs (AMD EPYC)."]}